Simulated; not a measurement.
{"formula": "ZrO2", "space_group": "Pbca", "property": "point defect", "of": {"defect": "Cr on Zr's site"}, "method": {"name": "HSE06 supercell at one k-point, with the atoms held where r²SCAN left them after a search in PBEsol, and corrected for its size", "program": "VASP 6.6.1, with our DFT code for the band gap and the permittivities, and pydefect 0.10.1 for the correction", "known_error": "Twelve levels of V to Ni in five semiconductors, none an oxide or halide, lay 0.2 eV too near the valence band on average and up to 0.75."}, "notes": ["Charges from +2 to −2 were calculated, in a supercell of 96 atoms whose images lie 10.5 Å apart. There, at one mean-value k-point, away from Γ, VASP relaxed 31 defect structures with PBEsol, and then, with r²SCAN, the best at each charge that the defect held. A relaxation stops, often at its first step in the second functional, once it is predicted to gain under 4 meV more in the first or 8 meV in the second, and that gain is counted. One that runs out of steps may have up to 50 meV left. The size correction (after Kumagai and Oba) uses a static permittivity of 22 to 28 by axis.", "VASP then ran HSE06 on five of the defect's structures and on the perfect cell, with the atoms held. Those are the states that were stable in r²SCAN or might become so, with any other spin that lay lowest in PBEsol but that neither of the two could hold, and the hybrid hasn't tested any other charge. The valence-band top is the perfect cell's highest level, moved by r²SCAN's step from its k-point to the true top, and the gap of 5.4 eV is HSE06's by our DFT code.", "Only the nearest neighbours are listed, so longer bonds may be left out.", "The remaining notes are on the crystal's structure and ground state.", "The gap in r²SCAN is typically 20 to 30% too narrow, by our tests."], "caution": "Some of these results are doubtful; see the notes after them.", "values": {"host_band_gap_eV": 5.38, "stable_charges": [2, 1, 0, -1, -2], "transition_levels": [{"charges": "+2/+1", "above_valence_band_eV": 0.21, "below_conduction_band_eV": 5.16}, {"charges": "+1/0", "above_valence_band_eV": 0.96, "below_conduction_band_eV": 4.42}, {"charges": "0/-1", "above_valence_band_eV": 1.64, "below_conduction_band_eV": 3.74}, {"charges": "-1/-2", "above_valence_band_eV": 4.23, "below_conduction_band_eV": 1.15}]}, "structure": {"cell": {"a": 5.099, "b": 10.092, "c": 5.27}, "sites": [["Zr", "8c", 0.247, 0.1156, 0.0342], ["O", "8c", 0.0021, 0.0222, 0.7388], ["O", "8c", 0.1277, 0.7104, 0.3742]], "relaxed_in": "r²SCAN", "starting_structure": "a calculated one from the Materials Project"}, "ground_state": {"method": "r²SCAN", "program": "our DFT code", "energy_above_hull_meV_per_atom": 13, "magnetic_order": "none"}, "notes_on_the_results": {"notes": ["As the Fermi level rises through the gap, the defect's charge goes from +2 to +1, then 0, then −1, then −2. (+2/+1) lies 0.21 eV above the valence-band top and 5.16 eV below the conduction-band bottom. (+1/0) lies 0.96 eV above the valence-band top and 4.42 eV below the conduction-band bottom. (0/−1) lies 1.64 eV above the valence-band top and 3.74 eV below the conduction-band bottom. (−1/−2) lies 4.23 eV above the valence-band top and 1.15 eV below the conduction-band bottom.", "Counting from the valence-band top, the study from r²SCAN's energies, in the same gap, has (+2/+1) at 0.97 eV; (+1/0) at 1.35 eV; (0/−1) at 2.14 eV; (−1/−2) at 4.50 eV.", "At a charge of +2, it has 6 O at 1.67 to 2.31 Å, where Zr had 7 O at 2.05 to 2.23 Å (of which 1 O is now 2.45 Å away), and lies 0.3 Å off the site. At a charge of +1, with one unpaired electron and 77% of the atoms' spin on one Cr, it has 5 O at 1.67 to 2.05 Å, where Zr had 7 O at 2.05 to 2.23 Å (of which 2 O are now 2.41 to 2.56 Å away), and lies 0.3 Å off the site. At a charge of 0, with two unpaired electrons and 89% of the atoms' spin on one Cr, it has 7 O at 1.94 to 2.15 Å, where Zr had 7 O at 2.05 to 2.23 Å. At a charge of −1, with three unpaired electrons and 96% of the atoms' spin on one Cr, it has 6 O at 1.95 to 2.38 Å, where Zr had 7 O at 2.05 to 2.23 Å (of which 1 O is now 2.55 Å away), and lies 0.3 Å off the site. At a charge of −2, with four unpaired electrons and 96% of the atoms' spin on one Cr, it has 6 O at 2.00 to 2.38 Å, where Zr had 7 O at 2.05 to 2.23 Å (of which 1 O is now 2.50 Å away).", "At a charge of +1, HSE06 leaves a force of 1.4 eV/Å, net of any in the perfect cell, on an atom, so that state might gain up to some tenths of an eV by relaxing.", "At a charge of 0 at least one starting structure didn't settle, or rearranged the whole cell, and is left out. Where Cr has a partly filled d or f shell, its levels are less sure, since its structures and spins come from semilocal functionals, and a hybrid too can misplace such a shell. That near the valence-band top, and at so high a charge, (+2/+1) may not lie in the gap at all, given the error of the correction for the cell's size.", "HSE06 often makes so wide a gap too narrow, by a few tenths of an eV or, in the widest, by over 2 eV, so levels may lie further from one edge or both than is given, and one just inside the true gap may be missed.", "The remaining notes are on the crystal's structure and ground state.", "The crystal lies 13 meV per atom above another structure of this formula, a measured one (COD 2300296) in space group P2_1/c."]}, "run_times": {"this_property": ["Our DFT code, r²SCAN single point (24 atoms, 48 k-points): 15 s on 4 vCPUs (AMD EPYC).", "Our DFT code, HSE06 single point with band energies (24 atoms, 18 k-points, bands at 3 k-points): 66 s on 16 vCPUs (AMD EPYC).", "Our DFT code, r²SCAN single point with band energies (24 atoms, 64 k-points, bands at 4 k-points): 18 s on 4 vCPUs (AMD EPYC).", "Our DFT code, r²SCAN DFPT Γ-point phonons, permittivity and Born charges with their ground state (24 atoms, 48 k-points, further k-points of its own for the field's response): 71 s on 16 vCPUs (AMD EPYC).", "pydefect, finite-size charge corrections, 29 runs: 2 to 3 s each on 4 vCPUs (AMD EPYC), summing to 65 s.", "Its runs, timed or not, include those on the perfect crystal, and the semilocal search for the defect's structures."]}}